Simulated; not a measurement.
{"formula": "GeSi3", "space_group": "P-4m2", "property": "a dopant's or impurity's charge states, levels and formation energy", "of": {"defect": "interstitial Ta"}, "series": ["Guests between the atoms in GeSi3 (P-4m2)", "Ta between the atoms in different crystals"], "results": {"r²SCAN": {"method": {"name": "r²SCAN supercell at one k-point, searched from several starting structures in PBEsol, corrected for its size, and set against HSE06's band edges, with the energies of the states that are stable or nearly so from a larger supercell of 96 atoms at four k-points", "program": "VASP 6.6.1 for the supercells and the alignment of the band edges, and our DFT code for the host's permittivities, gap in HSE06 and competing phases, with our own scripts for the search, the relaxations and the size correction", "known_error": "As it's run here, against 10 measured levels of interstitials (all in Si or Ge), this method was 0.08 eV off on average, or 7% of the gap (18% at worst), where guessing mid-gap is 27% off. Any that it didn't find in the gap (2) count as at its edge. That passed our mark. As it's run here, against 33 measured levels of 4d and 5d metals on a site (21 in Si or Ge), this method was 0.18 eV off on average, or 14% of the gap (35% at worst), and mostly too high, where guessing mid-gap is 26% off. Any that it didn't find in the gap (5) count as at its edge. That passed our mark. For impurities of all sorts it missed our pass mark in Ge, since it lacked over a fifth of the levels and it often mistook the change from one guest to another: 29 levels were 24% of the gap off on average, and mostly too high. The tests of the method as it's run here weren't blind: the calculation, and our rules for which values count, were refined after results on those cases had been seen, though nothing was fitted to them. Formation energies were checked only for 8 interstitial 3d metals in Si, and were 0.43 eV (16%) from measured ones on average, and mostly too low.", "formation_energies": "They are VASP's, all lowered by 0.06 eV, which is our DFT code's difference from it on single points at a charge of +1, each with its own elements. That is because VASP's PAW files here are lighter."}, "values": {"host_band_gap_in_HSE06_eV": 0.92, "stable_charges": [1, 0], "further_charges_may_be_stable": true, "transition_levels": [{"charges": "+1/0", "above_valence_band_eV": 0.51, "below_conduction_band_eV": 0.42}], "formation_energy_with_fermi_level_at_valence_band_top_eV": {"+1": 4.02, "0": 4.53, "-1": 5.53, "-2": 7.21}, "formation_energy_with_fermi_level_in_mid_gap_eV": 4.48, "growth_for_these_energies": {"favours_the_defect": "most", "chemical_potentials_from_elements_at_0_K_eV": {"Ta": -1.38}, "in_equilibrium_with": ["the phases into which the crystal would decompose, in its place", "elemental Si", "solid TaSi₂ from the Materials Project"]}, "unpaired_electrons": {"+1": null, "0": 1}, "capture_of_a_carrier": {"check_of_the_relaxation_energy": {"method": "r²SCAN in VASP, on its own structures, corrected for each cell's size", "in_the_first_supercell_at_one_k_point_eV": 0.09, "in_96_atoms_with_four_k_points_eV": 0.08}, "charge_before": 0, "captures": "hole", "zero_phonon_line_eV": 0.51, "relaxation_energy_eV": 0.09, "mean_phonon_energy_meV": null, "huang_rhys_factor": null, "classical_barrier_to_nonradiative_capture_eV": null, "emission_peak_if_radiative_eV": 0.42, "emission_width_at_300_K_eV": 0.16}}, "bader_charges": {"method": "Bader's partition of r²SCAN's density in our DFT code, on VASP's structures and spins, in units of e. They are usually much smaller than formal charges.", "doubt": "For this defect, or for many in silicon, our DFT code warned of the partition, or left some electrons in basins without a nucleus. So all these charges may be far off.", "by_the_cell's_charge": {"+2": {"guest": 0.97, "nearest_neighbours": [{"element": "Ge", "count": 2, "mean_charge": -0.43, "in_the_perfect_crystal": -0.37}, {"element": "Si", "count": 8, "mean_charge": -0.08, "in_the_perfect_crystal": 0.1}]}, "+1": {"guest": 0.85, "nearest_neighbours": [{"element": "Ge", "count": 2, "mean_charge": -0.42, "in_the_perfect_crystal": -0.37}, {"element": "Si", "count": 8, "mean_charge": -0.08, "in_the_perfect_crystal": 0.1}]}, "0": {"guest": 0.76, "nearest_neighbours": [{"element": "Ge", "count": 2, "mean_charge": -0.47, "in_the_perfect_crystal": -0.37}, {"element": "Si", "count": 8, "mean_charge": -0.06, "in_the_perfect_crystal": 0.1}]}}}, "second_code": {"method": "Our DFT code repeated the stable states in r²SCAN as single points on VASP's structures and spins, with its own PAW files and its own energies of the elements. It then searched each for a lower electronic state, with the spin free and the atoms held. The structures, the band edges, any change in a larger supercell and any hydrogen-like estimate are taken from the first calculation, so those aren't checked.", "levels_above_valence_band": {"(+1/0)": {"VASP_eV": 0.51, "dft_eV": 0.5, "difference_as_percent_of_the_gap": -1.2}}, "formation_energy_from_the_elements_in_mid_gap": {"VASP_eV": 3.16, "dft_eV": 3.1, "difference_as_percent": -2.0}, "search_by_charge": {"+2": "It found no state more than 0.05 eV lower.", "+1": "It found no state more than 0.05 eV lower.", "0": "It found no state more than 0.05 eV lower."}}, "g0w0": {"method": "Our DFT code ran G₀W₀ from r²SCAN, without spin–orbit coupling, on the host's own cell, with a k-mesh of 4×4×3, and on the defect's closed shells, with the supercell's 48 sites and one k-point. A closed shell's quasiparticle gives the level with the atoms held, and our own code corrects that for the cell's size, taking its charge as a point. VASP's energy of the relaxation that follows is added where an electron leaves, and subtracted where one arrives. A level that takes several electrons at once is the mean of its steps. These levels weren't converged in the cell's size or checked against measurements, and a d or f level can depend strongly on the functional from which G₀W₀ starts.", "host's_gap_eV": 1.05, "levels": {"(+1/0)": {"r²SCAN's_level_as_percent_of_HSE06's_gap": 55, "G₀W₀'s_level_above_its_valence_band_eV": 0.54, "as_percent_of_its_gap": 51, "steps": [{"from_charge": 1, "to_charge": 0, "G₀W₀'s_level_with_the_atoms_held_eV": 0.7, "r²SCAN's_relaxation_energy_eV": 0.09, "change_in_a_larger_supercell_eV": -0.07}]}}}}, "HSE06": {"method": {"name": "HSE06 supercell at one k-point, with the atoms relaxed from where r²SCAN left them after a search in PBEsol, and corrected for its size, with r²SCAN's changes of energy in a larger supercell of 96 atoms at four k-points", "program": "Our DFT code, after the semilocal runs in VASP 6.6.1, with our own scripts for the search, the relaxations and the size correction", "known_error": "As it's run here, against 9 measured levels of interstitials (all in Si or Ge), this method was 0.13 eV off on average, or 12% of the gap (28% at worst), where guessing mid-gap is 26% off. Any that it didn't find in the gap (2) count as at its edge. That missed our pass mark, since it lacked over a fifth of the levels. It gave no value for 1 more. As it's run here, against 33 measured levels of 4d and 5d metals on a site (21 in Si or Ge), this method was 0.12 eV off on average, or 10% of the gap (32% at worst), and mostly too high, where guessing mid-gap is 26% off. Any that it didn't find in the gap (6) count as at its edge. That passed our mark. For impurities of all sorts it missed our pass mark in Ge, since it lacked over a fifth of the levels and it often mistook the change from one guest to another: 30 levels were 24% of the gap off on average, and mostly too high. The tests of the method as it's run here weren't blind: the calculation, and our rules for which values count, were refined after results on those cases had been seen, though nothing was fitted to them."}, "values": {"host_band_gap_eV": 0.91, "stable_charges": [2, 1, 0], "transition_levels": [{"charges": "+2/+1", "above_valence_band_eV": 0.26, "below_conduction_band_eV": 0.65}, {"charges": "+1/0", "above_valence_band_eV": 0.5, "below_conduction_band_eV": 0.41}], "capture_of_a_carrier": {"check_of_the_relaxation_energy": {"method": "r²SCAN in VASP, on its own structures, corrected for each cell's size", "in_the_first_supercell_at_one_k_point_eV": 0.09, "in_96_atoms_with_four_k_points_eV": 0.08}, "charge_before": 0, "captures": "hole", "zero_phonon_line_eV": 0.5, "relaxation_energy_eV": 0.08, "mean_phonon_energy_meV": null, "huang_rhys_factor": null, "classical_barrier_to_nonradiative_capture_eV": null, "emission_peak_if_radiative_eV": 0.42, "emission_width_at_300_K_eV": 0.15}}}, "DD-RSH-CAM": {"method": {"name": "DD-RSH-CAM supercell at one k-point, with the atoms relaxed from where r²SCAN left them after a search in PBEsol, and corrected for its size, with r²SCAN's changes of energy in a larger supercell of 96 atoms at four k-points", "program": "Our DFT code, after the semilocal runs in VASP 6.6.1, with our own scripts for the search, the relaxations and the size correction", "known_error": "As it's run here, against 9 measured levels of interstitials (all in Si or Ge), this method was 0.23 eV off on average, or 20% of the gap (54% at worst), and mostly too high, where guessing mid-gap is 26% off. Any that it didn't find in the gap (2) count as at its edge. That missed our pass mark, since it lacked over a fifth of the levels. It gave no value for 1 more. As it's run here, against 31 measured levels of 4d and 5d metals on a site (21 in Si or Ge), this method was 0.17 eV off on average, or 13% of the gap (32% at worst), and mostly too high, where guessing mid-gap is 25% off. Any that it didn't find in the gap (6) count as at its edge. That passed our mark. It gave no value for 2 more. For impurities of all sorts it missed our pass mark in Ge, since it lacked over a fifth of the levels and it often mistook the change from one guest to another: 30 levels were 23% of the gap off on average, and mostly too high. The tests of the method as it's run here weren't blind: the calculation, and our rules for which values count, were refined after results on those cases had been seen, though nothing was fitted to them."}, "values": {"host_band_gap_eV": 0.86, "stable_charges": [2, 1, 0], "transition_levels": [{"charges": "+2/+1", "above_valence_band_eV": 0.19, "below_conduction_band_eV": 0.67}, {"charges": "+1/0", "above_valence_band_eV": 0.45, "below_conduction_band_eV": 0.41}], "capture_of_a_carrier": {"check_of_the_relaxation_energy": {"method": "r²SCAN in VASP, on its own structures, corrected for each cell's size", "in_the_first_supercell_at_one_k_point_eV": 0.09, "in_96_atoms_with_four_k_points_eV": 0.08}, "charge_before": 0, "captures": "hole", "zero_phonon_line_eV": 0.45, "relaxation_energy_eV": 0.08, "mean_phonon_energy_meV": null, "huang_rhys_factor": null, "classical_barrier_to_nonradiative_capture_eV": null, "emission_peak_if_radiative_eV": 0.37, "emission_width_at_300_K_eV": 0.15}}}}, "agreement": "The functionals r²SCAN, HSE06 and DD-RSH-CAM agree that this defect can turn positive (a donor level), but not on its charges: in r²SCAN it is stable at a charge of +1 and 0; in HSE06 and DD-RSH-CAM at +2, +1 and 0. A level counts here however deep it is, and needn't dope the crystal. In r²SCAN a state at a disputed charge isn't counted, so that difference may not be real. Further charges may be stable in r²SCAN. Of the levels that can be compared, (+2/+1) differs most: HSE06 and DD-RSH-CAM put it 29% and 22% of the way up their gaps, and differ by 7% of the gap. These results aren't independent: the hybrids start from r²SCAN's structures and spins, or from each other's, and try no other charge, and r²SCAN takes HSE06's band edges.", "formation_energy_from_the_elements_in_mid_gap": {"about": "The guest comes from its element at 0 K, and any atom that it replaces returns to its own, so no compound limits their chemical potentials. The Fermi level is in the middle of HSE06's gap, and each method has its own lowest charge there. The elements have r²SCAN's structures and magnetic orders in each method, but for weak moments and moves worth under 0.05 eV, and any change that r²SCAN found in a larger supercell is added in each. Unless it's noted otherwise, the r²SCAN and rev-vdW-DF2 values are VASP's, shifted by our DFT code's difference from it on single points in r²SCAN. The HSE06 value comes from the same code and supercells as its levels, with no dispersion forces. The rev-vdW-DF2 value comes from single points in VASP on r²SCAN's structures and spins, at each charge within 0.5 eV of the lowest in r²SCAN. HSE06's and rev-vdW-DF2's formation energies haven't been checked against measurements. HSE06's value rests on elemental Ta, and a hybrid is poorly suited to a metal with partly filled d bands.", "r²SCAN": {"program": "VASP, shifted towards our DFT code", "charge": 1, "energy_eV": 3.1}, "HSE06": {"program": "our DFT code", "charge": 1, "energy_eV": 3.15, "by_charge_with_fermi_level_at_valence_band_top_eV": {"+2": 2.43, "+1": 2.7, "0": 3.2}}, "rev-vdW-DF2": {"program": "VASP, shifted towards our DFT code", "charge": 1, "energy_eV": 3.05}, "agreement": {"on_the_sign": "they agree", "spread_eV": 0.1, "spread_as_percent_of_the_mean_size": 3}}, "explaining_quantities": {"about": "These are for the first supercell, and the charges that came out stable, except those whose energy is only an estimate. Each functional relaxes from the last one's structure, and stops once it's predicted to gain under 8 meV more (16 in r²SCAN, after its first step), so distances may be a few hundredths of an Å off its own minimum, or still the last one's. One k-point can split bonds that should be equal, by as much as 6% for a soft centre in a narrow gap, and so a splitting of that size doesn't show a real distortion. A guest's move off its site may be false too. Orbitals are Kohn–Sham ones at the supercell's one k-point, which misses the band edges, and count from that functional's own valence-band top with no correction for the cell's charge, so they aren't transition levels. The nearest atoms needn't all be bonded.", "host_band_edges_on_r²SCAN's_structure_with_the_mean_potentials_aligned": {"r²SCAN": {"valence_band_top_eV": 0.0, "conduction_band_bottom_eV": 0.57}, "HSE06": {"valence_band_top_eV": -0.23, "conduction_band_bottom_eV": 0.69}}, "host_static_permittivity_in_r²SCAN_principal_values": [12.4, 12.4, 12.4], "r²SCAN": {"moments_and_shares": "within VASP's atomic spheres", "by_charge": {"+2": {"is_settled": false, "nearest_atoms_Å": {"Si": [2.48, 2.49, 2.49, 2.49, 2.79, 2.79, 2.79, 2.8], "Ge": [2.84, 2.86]}, "largest_move_of_a_host_atom_Å": 0.13, "the_cell's_moment_μB": 3, "moment_on_the_guest_μB": 0.94, "highest_filled_orbital": {"eV": 0.04, "percent_on_the_guest": 34}, "lowest_empty_orbital": {"eV": 0.35, "percent_on_the_guest": 45}}, "+1": {"is_settled": false, "nearest_atoms_Å": {"Si": [2.44, 2.45, 2.5, 2.52, 2.77, 2.8, 2.82, 2.83], "Ge": [2.68, 2.96]}, "largest_move_of_a_host_atom_Å": 0.23, "the_cell's_moment_μB": 0, "highest_filled_orbital": {"eV": 0.17, "percent_on_the_guest": 40}, "lowest_empty_orbital": {"eV": 0.59, "percent_on_the_guest": 37}}, "0": {"nearest_atoms_Å": {"Si": [2.43, 2.45, 2.48, 2.5, 2.76, 2.79, 2.8, 2.81], "Ge": [2.78, 2.88]}, "largest_move_of_a_host_atom_Å": 0.15, "the_cell's_moment_μB": 1, "moment_on_the_guest_μB": 0.28, "highest_filled_orbital": {"eV": 0.37, "percent_on_the_guest": 38}, "lowest_empty_orbital": {"eV": 0.71, "percent_on_the_guest": 38}}}}, "HSE06": {"moments_and_shares": "Hirshfeld's and Voronoi's, in our DFT code", "by_charge": {"+2": {"nearest_atoms_Å": {"Si": [2.49, 2.5, 2.5, 2.51, 2.79, 2.79, 2.79, 2.79], "Ge": [2.83, 2.85]}, "largest_move_of_a_host_atom_Å": 0.14, "the_cell's_moment_μB": 3, "moment_on_the_guest_μB": 1.12, "highest_filled_orbital": {"eV": 0.07, "percent_on_the_guest": 20}, "lowest_empty_orbital": {"eV": 0.75, "percent_on_the_guest": 22}}, "+1": {"nearest_atoms_Å": {"Si": [2.45, 2.46, 2.51, 2.54, 2.77, 2.8, 2.82, 2.82], "Ge": [2.68, 2.94]}, "largest_move_of_a_host_atom_Å": 0.25, "the_cell's_moment_μB": 0, "highest_filled_orbital": {"eV": 0.22, "percent_on_the_guest": 20}, "lowest_empty_orbital": {"eV": 0.98, "percent_on_the_guest": 19}}, "0": {"nearest_atoms_Å": {"Si": [2.44, 2.46, 2.49, 2.51, 2.75, 2.79, 2.79, 2.8], "Ge": [2.78, 2.87]}, "largest_move_of_a_host_atom_Å": 0.16, "the_cell's_moment_μB": 1, "moment_on_the_guest_μB": 0.34, "highest_filled_orbital": {"eV": 0.44, "percent_on_the_guest": 20}, "lowest_empty_orbital": {"eV": 1.1, "percent_on_the_guest": 17}}}}, "DD-RSH-CAM": {"moments_and_shares": "Hirshfeld's and Voronoi's, in our DFT code", "by_charge": {"+2": {"nearest_atoms_Å": {"Si": [2.49, 2.5, 2.5, 2.51, 2.79, 2.79, 2.79, 2.79], "Ge": [2.83, 2.85]}, "largest_move_of_a_host_atom_Å": 0.15, "the_cell's_moment_μB": 3, "moment_on_the_guest_μB": 1.08, "highest_filled_orbital": {"eV": 0.04, "percent_on_the_guest": 18}, "lowest_empty_orbital": {"eV": 0.7, "percent_on_the_guest": 22}}, "+1": {"nearest_atoms_Å": {"Si": [2.46, 2.46, 2.51, 2.54, 2.77, 2.79, 2.81, 2.82], "Ge": [2.69, 2.94]}, "largest_move_of_a_host_atom_Å": 0.25, "the_cell's_moment_μB": 0, "highest_filled_orbital": {"eV": 0.17, "percent_on_the_guest": 19}, "lowest_empty_orbital": {"eV": 0.93, "percent_on_the_guest": 18}}, "0": {"nearest_atoms_Å": {"Si": [2.45, 2.46, 2.49, 2.51, 2.75, 2.78, 2.79, 2.8], "Ge": [2.78, 2.87]}, "largest_move_of_a_host_atom_Å": 0.16, "the_cell's_moment_μB": 1, "moment_on_the_guest_μB": 0.33, "highest_filled_orbital": {"eV": 0.38, "percent_on_the_guest": 19}, "lowest_empty_orbital": {"eV": 1.03, "percent_on_the_guest": 17}}}}}, "structure": {"host": {"relaxed_in": "r²SCAN", "relaxed_by": "our DFT code", "cell": {"a": 3.886, "c": 5.493}, "sites": [["Ge", "1a", 0, 0, 0], ["Si", "1c", 0.5, 0.5, 0.5], ["Si", "2g", 0, 0.5, 0.2549]], "starting_structure": "an ordered model of a disordered alloy, made by putting other elements into a structure from the Materials Project or the Crystallography Open Database and relaxing it with the learned potential PET-OMat"}, "defect_in_r²SCAN": {"supercell_vectors_Å": [[-3.886, -7.771, -5.493], [3.886, -7.771, 5.493], [-7.771, 3.886, 5.493]], "the_16_nearest_atoms_from_the_guest_by_charge_Å": {"+2, not settled": [["Si", 0.01, 2.03, -1.42], ["Si", 0.0, -2.05, -1.41], ["Si", -2.02, 0.0, 1.45], ["Si", 2.04, 0.01, 1.43], ["Si", -1.96, 1.99, 0.02], ["Si", 1.98, -1.97, 0.01], ["Si", -1.97, -1.98, 0.03], ["Si", 2.0, 1.96, 0.01], ["Ge", 0.01, -0.03, -2.84], ["Ge", 0.03, 0.0, 2.86], ["Si", 1.92, 3.89, 1.35], ["Si", -3.88, 1.93, -1.35], ["Si", -3.89, -1.93, -1.35], ["Si", 3.91, -1.91, -1.33], ["Si", 1.92, -3.9, 1.35], ["Si", -1.92, -3.9, 1.38]], "+1, not settled": [["Si", 1.96, 0.07, 1.46], ["Si", -1.94, 0.01, 1.49], ["Si", 0.01, 2.15, -1.27], ["Si", -0.02, -2.16, -1.29], ["Ge", -0.02, -0.03, -2.68], ["Si", 1.94, -1.99, 0.04], ["Si", -1.94, -2.01, 0.07], ["Si", -1.95, 2.04, 0.08], ["Si", 1.99, 2.01, 0.03], ["Ge", 0.04, 0.01, 2.96], ["Si", 1.94, 0.02, -4.07], ["Si", -3.87, -1.94, -1.3], ["Si", 3.89, -1.91, -1.28], ["Si", -3.88, 1.95, -1.28], ["Si", -1.97, -0.01, -4.1], ["Si", 1.91, -3.89, 1.38]], "0": [["Si", 1.98, 0.05, 1.41], ["Si", -1.98, -0.01, 1.44], ["Si", 0.0, 2.06, -1.38], ["Si", -0.02, -2.08, -1.38], ["Si", 1.94, -1.97, 0.01], ["Ge", 0.0, -0.04, -2.78], ["Si", -1.95, -2.0, 0.04], ["Si", -1.95, 2.01, 0.03], ["Si", 1.98, 1.99, 0.0], ["Ge", 0.03, 0.01, 2.88], ["Si", 3.88, -1.91, -1.32], ["Si", -3.87, -1.94, -1.33], ["Si", 1.9, -3.89, 1.33], ["Si", -3.88, 1.94, -1.32], ["Si", 1.9, 3.89, 1.33], ["Si", -1.92, -3.89, 1.38]]}}}, "notes": {"on all the methods": ["Charges from +5 to −3 were calculated, in a supercell of 48 atoms whose images lie 10.3 Å apart. There, at one mean-value k-point, away from Γ, VASP relaxed 100 defect structures with PBEsol, and then, with r²SCAN, the best at each charge that the defect held. A relaxation stops, often at its first step in the second functional, once it is predicted to gain under 4 meV more in the first or 8 meV in the second (16 after its first step), and that gain is counted. One that runs out of steps may have up to 50 meV left. The size correction (after Kumagai and Oba) uses a static permittivity of 12.4. Of the structures in PBEsol, 48 began from random places, at charges of +2, +1, 0 and −1. Where PBEsol left other forms near the best there, the lowest few were relaxed in r²SCAN too. Last, nine in PBEsol began from the best structure of a nearby charge. That stage found no clearly lower state that is counted. Since the first supercell's size can decide between close structures, three more of them, at charges of +2, +1 and 0, were relaxed in r²SCAN in a larger one too. No clearly lower state came of that.", "Only its likeliest places and some random ones were calculated, so a lower one may have been missed.", "A guest that takes a host atom's site, and leaves that atom between the others, can count as this defect too, but the search often misses such forms. The values aren't compared with those of the two as separate defects, which may cost less.", "Only the nearest neighbours are listed, so longer bonds may be left out.", "Every value leaves out spin–orbit coupling, which in r²SCAN narrows the host's gap by 0.04 eV (7%). It is strong in the 5d shell of Ta, so any level or spin that involves that shell is less sure.", "The host was relaxed with its symmetry kept. On a coarser k-mesh that both codes took, VASP's gap with the supercell's PAW files differs from our DFT code's in HSE06 by +0.010 eV (+1.1%), and in DD-RSH-CAM by +0.031 eV (+3.5%).", "DD-RSH-CAM's share of exact exchange comes from the electronic permittivity in r²SCAN, and wasn't made self-consistent. Fitted to the screening in the random-phase approximation on r²SCAN's bands, its inverse range is 1.23 Å⁻¹.", "The search can still miss a lower structure. In 91 settled defects of a random sample, twelve further random starting structures at each charge that they held lowered the least energy at some Fermi level by over 0.1 eV in 11, in r²SCAN's first supercell. The median of those falls was 0.4 eV (17% of the gap), and the largest 1.9 eV. Counting unstable charges too, 27 of 424 states fell by over 0.1 eV. This record's values include no such further random structures.", "To scale any error here, 0.1 eV is 11% of this crystal's gap in HSE06. The tests and other runs of ours that the methods' notes cite mostly used earlier builds of the programs."], "on r²SCAN": ["Aligned by the mean electrostatic potential, HSE06's valence-band top lies 0.23 eV below r²SCAN's, and its conduction-band bottom 0.12 eV above r²SCAN's, whose gap is 0.57 eV with the supercell's settings. Unless it is said below, a deep level stays put while those edges move, so its depth changes by that edge's shift.", "With r²SCAN, VASP also relaxed the states that are stable or nearly so in a larger supercell, of 96 atoms whose images lie 13.5 Å apart, and corrected them likewise. That changed their energies by +0.04 eV at +2, +0.21 eV at +1, +0.14 eV at 0 and +0.14 eV at −1. In that cell they and the perfect crystal were last relaxed with four k-points in place of one, which by itself changed their energies by up to 0.05 eV. The results include those changes, while the structures and the relaxation that follows a capture are the first cell's. Any other charge takes the change of the nearest one that was repeated. Counting from the valence-band top, the first cell alone gave (+2/+1) at 0.10 eV; (+1/0) at 0.58 eV. Not all of that is settled. A still larger cell might move (+2/+1) and the formation energy by up to as much again, either way.", "No negative state was found to be stable in the gap (though the crossing (0/−1) lies only 0.08 eV inside the conduction band). It isn't clear whether one of its orbitals shifts with a band edge from r²SCAN to HSE06, which leaves its level (+2/+1) unsettled.", "At a charge of +2, with three unpaired electrons and 58% of the atoms' spin on one Ta, it has 8 Si at 2.48 to 2.80 Å and 2 Ge at 2.85 Å. At a charge of +1, it has 8 Si at 2.44 to 2.83 Å and 2 Ge at 2.68 to 2.96 Å. At a charge of 0, with one unpaired electron and 51% of the atoms' spin on one Ta, it has 8 Si at 2.43 to 2.81 Å and 2 Ge at 2.78 to 2.88 Å.", "At a charge of −1 it or the atoms near it can rearrange, but the best such structure that was found misses being stable by 0.08 eV where it comes nearest: it has 6 Si at 2.44 to 2.81 Å and 4 Ge at 2.81 to 2.84 Å.", "These energies put the crystal 8 meV per atom above its competing phases of other formulas, which is within the functional's error, so it is taken as level with them, which narrows the chemical potentials' range or fixes them. From its element at 0 K, whatever else that would form, it costs 1.38 eV less.", "At a charge of 0 the defect can capture a hole from the valence-band top, which frees 0.51 eV. The atoms then move, by 1.4 amu^½ Å in mass-weighted distance, and give 0.09 eV to phonons, so the emission peaks at 0.42 eV. They relax too little within the cell for the phonons' energy to be told from noise, but by a classical estimate the band is 0.16 eV wide at half its height at 300 K. As it came, that energy is 25 meV, for a Huang–Rhys factor of 3.6, which is only for information. The two states' parabolas cross 0.47 eV up, which is the classical barrier to capture without light. Any error in HSE06's gap passes into these energies. This isn't the light of a transition within Ta's own d or f shells, which wasn't calculated. With so little relaxation the barrier can't be told from noise either. In our tests of an earlier version of this method in GaN, emission peaks were 0.15 to 0.9 eV too low, or 4 to 26% of its gap.", "Where Ta has a partly filled d or f shell, its levels are less sure, since r²SCAN misplaces such a shell. The spin isn't settled, since in the first supercell, with two unpaired electrons the charge of +1 lies only about 0.05 eV higher than with none.", "The energy at a charge of +2 turns on whether one of its orbitals shifts with a band edge from r²SCAN to HSE06, so neither that nor its levels are settled. Whether a charge more positive than +1 is stable isn't known, since that turns on an energy that this method can't give.", "These numbers aren't settled, and are only for information. With the Fermi level at the valence-band top, the formation energy came out at 6.64 eV at a charge of +5, 4.92 eV at +4, 4.56 eV at +3 and 3.75 eV at +2. Counted from the valence-band top, the runs put the level (+2/+1) at 0.27 eV.", "With the Fermi level at the valence-band top, the formation energy is 9.14 eV at a charge of −3. By these runs that charge is never stable, and in a larger cell the defect may not keep it.", "At a charge of −2, where it isn't stable, the last carriers may be the band's own, which only so small a cell holds near the defect.", "The chemical potentials rest on energies at 0 K in r²SCAN, by our DFT code, of the elements, the host and any competing phases, each relaxed within its symmetry and searched for lower magnetic states in small cells. Those phases were picked from lists of known and predicted crystals by earlier calculations and learned potentials' estimates, so one may have been missed. Unmeasured cells that seem to be only the host with a little of the guest weren't counted."], "on HSE06": ["Our DFT code then relaxed the perfect cell and twelve of the defect's structures in HSE06, on the same lattice. The perfect cell's atoms hardly moved. The valence-band top and the gap of 0.91 eV are HSE06's by our DFT code for the crystal's own cell, whose atoms were relaxed likewise, but on a k-mesh and with its symmetry kept. That narrowed the gap by 0.01 eV.", "At each structure's end our DFT code searched for a lower electronic state, with the net spin free. The atoms were held in that search, so it can miss a state that is lower only once they have moved. For the states that count it found none more than 0.03 eV lower.", "With r²SCAN, VASP also relaxed the states that are stable or nearly so in a larger supercell, of 96 atoms whose images lie 13.5 Å apart, and corrected them likewise. That changed their energies by +0.04 eV at +2, +0.21 eV at +1, +0.14 eV at 0 and +0.14 eV at −1. In that cell they and the perfect crystal were last relaxed with four k-points in place of one, which by itself changed their energies by up to 0.05 eV. HSE06 wasn't run in that cell, and its energies at those charges are given the same changes. A still larger cell might move a level by up to as much again, either way. Any other charge takes the change of the nearest one that was repeated.", "As the Fermi level rises through the gap, the defect's charge goes from +2 to +1, then 0. (+2/+1) lies 0.26 eV above the valence-band top and 0.65 eV below the conduction-band bottom. (+1/0) lies 0.50 eV above the valence-band top and 0.41 eV below the conduction-band bottom. No negative state was found to be stable in the gap (though the crossing (0/−1) lies only 0.10 eV inside the conduction band).", "Counting from the valence-band top, the study from r²SCAN's energies, in HSE06's gap of 0.92 eV on r²SCAN's structure, has (+2/+1) at 0.27 eV; (+1/0) at 0.51 eV. Not all of that study's levels are settled.", "At a charge of +2, with three unpaired electrons and 37% of the atoms' spin on one Ta, it has 8 Si at 2.49 to 2.79 Å and 2 Ge at 2.84 Å. At a charge of +1, it has 8 Si at 2.45 to 2.82 Å and 2 Ge at 2.68 to 2.94 Å. At a charge of 0, with one unpaired electron and 34% of the atoms' spin on one Ta, it has 8 Si at 2.44 to 2.80 Å and 2 Ge at 2.78 to 2.87 Å.", "At a charge of −1 it can rearrange, but the best such structure that was found misses being stable by 0.10 eV where it comes nearest: it has 6 Si at 2.45 to 2.80 Å and 4 Ge at 2.82 Å.", "The defect's own relaxation in HSE06 gained 0.01 eV at +5, 0.01 eV at +4, 0.01 eV at +3, 0.00 eV at +2, 0.01 eV at +1, 0.01 eV at 0, 0.01 eV at −1, 0.00 eV at −2 and 0.01 eV at −3.", "At a charge of 0 the defect can capture a hole from the valence-band top, which frees 0.50 eV. The atoms then move, by 1.4 amu^½ Å in mass-weighted distance, and give 0.08 eV to phonons, so the emission peaks at 0.42 eV. They relax too little within the cell for the phonons' energy to be told from noise, but by a classical estimate the band is 0.15 eV wide at half its height at 300 K. As it came, that energy is 24 meV, for a Huang–Rhys factor of 3.4, which is only for information. The two states' parabolas cross 0.54 eV up, which is the classical barrier to capture without light. Any error in HSE06's gap passes into these energies. This isn't the light of a transition within Ta's own d or f shells, which wasn't calculated. With so little relaxation the barrier can't be told from noise either. This hybrid's light, as it's calculated here, wasn't checked against measurement.", "Where Ta has a partly filled d or f shell, its levels are less sure, since its starting structures and spins come from semilocal functionals, and a hybrid too can misplace such a shell. That near the valence-band top, and at so high a charge, (+2/+1) may not lie in the gap at all, given the error of the correction for the cell's size."], "on DD-RSH-CAM": ["Our DFT code then relaxed the perfect cell and twelve of the defect's structures in DD-RSH-CAM, on the same lattice. The perfect cell's atoms hardly moved. The valence-band top and the gap of 0.86 eV are DD-RSH-CAM's by our DFT code for the crystal's own cell, whose atoms were relaxed likewise, but on a k-mesh and with its symmetry kept. That narrowed the gap by 0.03 eV. DD-RSH-CAM's share of exact exchange falls from 100% at short range to 8% at long range, which is the inverse of the crystal's electronic permittivity, and is half way between at 0.4 Å.", "At each structure's end our DFT code searched for a lower electronic state, with the net spin free. The atoms were held in that search, so it can miss a state that is lower only once they have moved. For the states that count it found none more than 0.03 eV lower.", "With r²SCAN, VASP also relaxed the states that are stable or nearly so in a larger supercell, of 96 atoms whose images lie 13.5 Å apart, and corrected them likewise. That changed their energies by +0.04 eV at +2, +0.21 eV at +1, +0.14 eV at 0 and +0.14 eV at −1. In that cell they and the perfect crystal were last relaxed with four k-points in place of one, which by itself changed their energies by up to 0.05 eV. DD-RSH-CAM wasn't run in that cell, and its energies at those charges are given the same changes. A still larger cell might move a level by up to as much again, either way. Any other charge takes the change of the nearest one that was repeated.", "As the Fermi level rises through the gap, the defect's charge goes from +2 to +1, then 0. (+2/+1) lies 0.19 eV above the valence-band top and 0.67 eV below the conduction-band bottom. (+1/0) lies 0.45 eV above the valence-band top and 0.41 eV below the conduction-band bottom. No negative state was found to be stable in the gap (though the crossing (0/−1) lies only 0.04 eV inside the conduction band).", "Counting from the valence-band top, the study from r²SCAN's energies, in HSE06's gap of 0.9 eV, has (+2/+1) at 0.27 eV; (+1/0) at 0.51 eV. That puts (+2/+1) 0.66 eV and (+1/0) 0.42 eV below HSE06's conduction-band bottom. Not all of that study's levels are settled.", "At a charge of +2, with three unpaired electrons and 36% of the atoms' spin on one Ta, it has 8 Si at 2.49 to 2.79 Å and 2 Ge at 2.84 Å. At a charge of +1, it has 8 Si at 2.46 to 2.82 Å and 2 Ge at 2.69 to 2.94 Å. At a charge of 0, with one unpaired electron and 33% of the atoms' spin on one Ta, it has 8 Si at 2.45 to 2.80 Å and 2 Ge at 2.78 to 2.87 Å.", "At a charge of −1 it can rearrange, but the best such structure that was found misses being stable by 0.04 eV where it comes nearest: it has 6 Si at 2.46 to 2.79 Å and 4 Ge at 2.82 Å.", "The defect's own relaxation in DD-RSH-CAM gained 0.01 eV at +5, 0.01 eV at +4, 0.01 eV at +3, 0.01 eV at +2, 0.01 eV at +1, 0.01 eV at 0, 0.01 eV at −1, 0.01 eV at −2 and 0.01 eV at −3.", "At a charge of 0 the defect can capture a hole from the valence-band top, which frees 0.45 eV. The atoms then move, by 1.4 amu^½ Å in mass-weighted distance, and give 0.08 eV to phonons, so the emission peaks at 0.37 eV. They relax too little within the cell for the phonons' energy to be told from noise, but by a classical estimate the band is 0.15 eV wide at half its height at 300 K. As it came, that energy is 25 meV, for a Huang–Rhys factor of 3.1, which is only for information. The two states' parabolas cross 0.44 eV up, which is the classical barrier to capture without light. Any error in DD-RSH-CAM's gap passes into these energies. This isn't the light of a transition within Ta's own d or f shells, which wasn't calculated. With so little relaxation the barrier can't be told from noise either. This hybrid's light, as it's calculated here, wasn't checked against measurement.", "Where Ta has a partly filled d or f shell, its levels are less sure, since its starting structures and spins come from semilocal functionals, and a hybrid too can misplace such a shell. That near the valence-band top, and at so high a charge, (+2/+1) may not lie in the gap at all, given the error of the correction for the cell's size."]}, "run_times": ["HSE06 single point, with a search for lower states, in our DFT code, 2 runs (48 to 49 atoms): 65 to 202 s each on 8 vCPUs (AMD EPYC, Intel Xeon).", "HSE06 relaxation, with a search for lower states, in our DFT code, 13 runs (48 to 49 atoms): 29 to 617 s each on 8 vCPUs (AMD EPYC, Intel Xeon).", "HSE06 band edges of the host in our DFT code (4 atoms): 4 s on 16 vCPUs (AMD EPYC).", "HSE06 relaxation of the host's own cell in our DFT code (4 atoms): 11 s on 8 vCPUs (Intel Xeon).", "HSE06 band edges of the host in our DFT code (4 atoms): 14 s on 8 vCPUs (Intel Xeon).", "DD-RSH-CAM single point, with a search for lower states, in our DFT code, 2 runs (48 to 49 atoms): 68 to 110 s each on 8 vCPUs (AMD EPYC, Intel Xeon).", "DD-RSH-CAM relaxation, with a search for lower states, in our DFT code, 13 runs (48 to 49 atoms): 33 to 1,107 s each on 8 vCPUs (AMD EPYC, Intel Xeon).", "DD-RSH-CAM band edges of the host in our DFT code (4 atoms): 4 s on 16 vCPUs (AMD EPYC).", "DD-RSH-CAM relaxation of the host's own cell in our DFT code (4 atoms): 11 s on 8 vCPUs (AMD EPYC).", "DD-RSH-CAM band edges of the host in our DFT code (4 atoms): 12 s on 8 vCPUs (Intel Xeon).", "HSE06 single point of a reference in our DFT code (1 atoms): 13 s on 8 vCPUs (AMD EPYC).", "r²SCAN single point, with a search for lower states, in our DFT code, 4 runs (48 to 49 atoms): 25 to 168 s each on 8 vCPUs (AMD EPYC, Intel Xeon).", "r²SCAN single point of a reference in our DFT code (1 atoms): 5 s on 8 vCPUs (Intel Xeon).", "G₀W₀ of the host in our DFT code (4 atoms): 14 s on 16 vCPUs (Intel Xeon).", "G₀W₀ of a doped supercell in our DFT code (49 atoms): 71 s on 16 vCPUs (Intel Xeon)."]}